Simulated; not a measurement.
{"conductor": "Au (fcc)", "space_group": "Fm-3m (225)", "shape": "a free-standing (110) film", "atoms_in_the_bare_cut's_repeat": "Au21", "nominal_thickness_nm_at_r²SCAN's_lattice": 3.06, "series": ["The (110) films of Au (fcc)", "Conductors' bare films of about 3 nm in thickness"], "about": "The ballistic conductance counts the channels that are open along the current, with the atoms at rest. It's the most that this perfect periodic structure could pass, with ideal contacts, and isn't a resistivity: a real line conducts far less once it's longer than a mean free path, and roughness can scatter its surface's states most.", "method": "Plane-wave PAW DFT in VASP, in r²SCAN, PBEsol, RPBE and PBEsol+SOC, at 450 eV, with the datasets Au, about 15 Å of vacuum and no dipole correction. The structure is r²SCAN's, and in PBEsol and RPBE it's scaled evenly to that method's own bulk volume, without being relaxed again. PBEsol+SOC adds spin–orbit coupling to PBEsol's converged potential, without further self-consistency. The self-consistent run, which gives the work function, has a Gaussian smearing of 0.06 eV, and k-points that span 96 Å or more. In its fixed potential we took the bands and their slopes at 176 k-points in r²SCAN. Our own script then continued each level linearly across its cell of that mesh, found the chemical potential at 300 K, and averaged the number of open channels over the electrons' energies. The bulk's values are calculated likewise, along the same direction. The nominal thickness is that of a layer that holds the conductor's atoms at the bulk's mean volume for an atom. The excess energy is at 0 K, over as much of the bulk crystal as its atoms make. 1 fΩ m² is 10⁻¹⁵ Ω m², and one quantum is 77.5 µS.", "structure_found_by": "It's a flat cut through the crystal. It keeps r²SCAN's bulk lattice along its plane, in the shortest repeat. PBEsol relaxed all its atoms, both as cut and from a shaken start with no symmetry. The shaken one ended no lower, to within 7 meV, so r²SCAN then relaxed the other. Longer repeats and other packings weren't searched, so it needn't be the lowest form, and a real film might reconstruct or break up. r²SCAN's relaxation has 0.1 eV of smearing, and k-points that span 40 Å or more. With those it also tried a start with parallel moments and one with mixed signs. No moment of 0.1 μB stayed that lowers the cell by 3 meV, so the final runs start with no spin.", "tests": "Our sums gave free electrons' exact conductance within 1% in one, two and three dimensions, but they can miscount at a node or a small gap, usually upwards, unless the mesh there is very fine. Several metals' bulk conductances are within about 1% of those that a second code, our DFT code, gave by another method, and CoSi's and CuAl2's within 3%. A finer mesh moved most tested bulks' by at most about 1%. In seven films, of Cu, Ru, Mo, NiAl, MoP, CoSi and NbAs, a cutoff of 600 eV, 5 Å more vacuum, denser k-points or a finer mesh for the bands moved r²SCAN's conductance by at most 1.1%, its excess energy by 0.4% and its work function by 0.03 eV (0.7%). ", "lab_check": "The conductance hasn't been checked against measurements. The work functions missed our check, on 24 clean faces of ten elements, in films of 1.5 nm or more, against Derry, Kern and Worth's recommended values (as arXiv:1902.07811 quotes them). On average r²SCAN's were 0.28 eV (5.9%) off, PBEsol's 0.20 eV (4.2%) and RPBE's 0.41 eV (8.7%), mostly too low, where our mark was 5%. Their changes between faces were 38 to 43% off, against a mark of 35%, though about 89% had the right sign.", "results": {"r²SCAN": {"ballistic_conductance_along": {"[1-10]": {"in_quanta_of_2e2_over_h_per_nm_of_width": 36.2, "per_area_of_the_cross_section_per_fOhm_m2": 0.915, "the_bulk's_per_fOhm_m2": 0.902, "over_the_bulk's": 1.01, "quanta_with_the_chemical_potential_shifted_by_eV": {"-0.2": 34.6, "-0.1": 35.4, "+0.1": 36.3, "+0.2": 36.3}, "conductivity_over_the_bulk's_if_all_states_had_one_lifetime": 0.968}, "[001]": {"in_quanta_of_2e2_over_h_per_nm_of_width": 29.6, "per_area_of_the_cross_section_per_fOhm_m2": 0.747, "the_bulk's_per_fOhm_m2": 0.867, "over_the_bulk's": 0.862, "quanta_with_the_chemical_potential_shifted_by_eV": {"-0.2": 28.3, "-0.1": 29.0, "+0.1": 29.9, "+0.2": 29.7}, "conductivity_over_the_bulk's_if_all_states_had_one_lifetime": 0.747}}, "density_of_states_at_the_chemical_potential_per_eV_and_atom_of_the_conductor": 0.292, "the_bulk's_density_of_states": 0.27, "work_function_eV": 4.96, "excess_energy_eV_per_atom": 0.077, "excess_energy_per_nominal_surface_J_m2": 1.08}, "PBEsol": {"lengths_scaled_by": 0.9891, "ballistic_conductance_along": {"[1-10]": {"in_quanta_of_2e2_over_h_per_nm_of_width": 36.0, "per_area_of_the_cross_section_per_fOhm_m2": 0.921, "the_bulk's_per_fOhm_m2": 0.918, "over_the_bulk's": 1.0, "quanta_with_the_chemical_potential_shifted_by_eV": {"-0.2": 33.8, "-0.1": 34.8, "+0.1": 36.2, "+0.2": 35.9}, "conductivity_over_the_bulk's_if_all_states_had_one_lifetime": 0.923}, "[001]": {"in_quanta_of_2e2_over_h_per_nm_of_width": 30.7, "per_area_of_the_cross_section_per_fOhm_m2": 0.784, "the_bulk's_per_fOhm_m2": 0.883, "over_the_bulk's": 0.888, "quanta_with_the_chemical_potential_shifted_by_eV": {"-0.2": 29.4, "-0.1": 30.1, "+0.1": 31.2, "+0.2": 30.9}, "conductivity_over_the_bulk's_if_all_states_had_one_lifetime": 0.778}}, "density_of_states_at_the_chemical_potential_per_eV_and_atom_of_the_conductor": 0.315, "the_bulk's_density_of_states": 0.284, "work_function_eV": 5.05, "excess_energy_eV_per_atom": 0.086, "excess_energy_per_nominal_surface_J_m2": 1.23}, "RPBE": {"lengths_scaled_by": 1.0173, "ballistic_conductance_along": {"[1-10]": {"in_quanta_of_2e2_over_h_per_nm_of_width": 35.1, "per_area_of_the_cross_section_per_fOhm_m2": 0.872, "the_bulk's_per_fOhm_m2": 0.873, "over_the_bulk's": 0.999, "quanta_with_the_chemical_potential_shifted_by_eV": {"-0.2": 33.6, "-0.1": 34.5, "+0.1": 35.2, "+0.2": 35.8}, "conductivity_over_the_bulk's_if_all_states_had_one_lifetime": 0.951}, "[001]": {"in_quanta_of_2e2_over_h_per_nm_of_width": 28.7, "per_area_of_the_cross_section_per_fOhm_m2": 0.714, "the_bulk's_per_fOhm_m2": 0.839, "over_the_bulk's": 0.851, "quanta_with_the_chemical_potential_shifted_by_eV": {"-0.2": 27.7, "-0.1": 28.3, "+0.1": 29.0, "+0.2": 28.8}, "conductivity_over_the_bulk's_if_all_states_had_one_lifetime": 0.736}}, "density_of_states_at_the_chemical_potential_per_eV_and_atom_of_the_conductor": 0.315, "the_bulk's_density_of_states": 0.295, "work_function_eV": 4.8, "excess_energy_eV_per_atom": 0.05, "excess_energy_per_nominal_surface_J_m2": 0.67}, "PBEsol+SOC": {"lengths_scaled_by": 0.9891, "ballistic_conductance_along": {"[1-10]": {"in_quanta_of_2e2_over_h_per_nm_of_width": 35.7, "per_area_of_the_cross_section_per_fOhm_m2": 0.912, "the_bulk's_per_fOhm_m2": 0.917, "over_the_bulk's": 0.995, "quanta_with_the_chemical_potential_shifted_by_eV": {"-0.2": 34.6, "-0.1": 34.8, "+0.1": 36.2, "+0.2": 36.2}, "conductivity_over_the_bulk's_if_all_states_had_one_lifetime": 0.919}, "[001]": {"in_quanta_of_2e2_over_h_per_nm_of_width": 27.5, "per_area_of_the_cross_section_per_fOhm_m2": 0.704, "the_bulk's_per_fOhm_m2": 0.883, "over_the_bulk's": 0.797, "quanta_with_the_chemical_potential_shifted_by_eV": {"-0.2": 25.6, "-0.1": 25.7, "+0.1": 29.0, "+0.2": 28.8}, "conductivity_over_the_bulk's_if_all_states_had_one_lifetime": 0.67}}, "density_of_states_at_the_chemical_potential_per_eV_and_atom_of_the_conductor": 0.33, "the_bulk's_density_of_states": 0.3}}, "agreement_on_the_conductance_per_area": {"[1-10]": {"range_across_methods_as_percent_of_their_mean": 5, "it_is": "within 3% of the bulk's in at least one method"}, "[001]": {"range_across_methods_as_percent_of_their_mean": 11, "it_is": "below the bulk's in every method"}}, "inside_the_film": {"about": "In r²SCAN. The shares of the conductance along [1-10] weigh each state by its projections on the atoms' spheres, which favour d orbitals.", "layers": 21, "spacings_of_the_top_layers_in_the_bulk_and_here_A": [[1.459, 1.255], [1.459, 1.59], [1.459, 1.404]], "percent_of_the_conductance_by_layer_from_the_top": [["Au", 4.6], ["Au", 4.9], ["Au", 4.7], ["Au", 4.7], ["Au", 4.8], ["Au", 4.7], ["Au", 4.8], ["Au", 4.8], ["Au", 4.8], ["Au", 4.8], ["Au", 4.8], ["Au", 4.8], ["Au", 4.8], ["Au", 4.8], ["Au", 4.8], ["Au", 4.7], ["Au", 4.8], ["Au", 4.7], ["Au", 4.7], ["Au", 4.9], ["Au", 4.6]], "surface_states": {"about": "States with over three quarters of their weight within 5 Å of the outermost atoms. We haven't tested which of them are topological.", "percent_of_the_conductance": 0, "percent_of_the_atoms_that_lie_there": 38}}, "structure_in_r²SCAN": {"repeat_A": [[2.9184, 0.0, 0.0], [0.0, 4.1272, 0.0]], "currents'_directions": {"[1-10]": [1.0, 0.0, 0.0], "[001]": [0.0, 1.0, 0.0]}, "atoms_A": [["Au", 0.0, 0.0, 7.621], ["Au", 1.459, 2.064, 8.876], ["Au", 0.0, 0.0, 10.465], ["Au", 1.459, 2.064, 11.869], ["Au", 0.0, 0.0, 13.361], ["Au", 1.459, 2.064, 14.803], ["Au", 0.0, 0.0, 16.271], ["Au", 1.459, 2.064, 17.727], ["Au", 0.0, 0.0, 19.186], ["Au", 1.459, 2.064, 20.641], ["Au", 0.0, 0.0, 22.1], ["Au", 1.459, 2.064, 23.559], ["Au", 0.0, 0.0, 25.014], ["Au", 1.459, 2.064, 26.473], ["Au", 0.0, 0.0, 27.929], ["Au", 1.459, 2.064, 29.397], ["Au", 0.0, 0.0, 30.839], ["Au", 1.459, 2.064, 32.331], ["Au", 0.0, 0.0, 33.735], ["Au", 1.459, 2.064, 35.324], ["Au", 0.0, 0.0, 36.579]]}, "run_times": ["r²SCAN relaxation of a bulk crystal, in VASP, 2 runs (1 atoms): 11 to 29 s each on 16 vCPUs (AMD EPYC, Intel Xeon).", "r²SCAN bands of a bulk crystal, in VASP (1 atoms): 140 s on 16 vCPUs (AMD EPYC).", "PBEsol relaxation of a bulk crystal, in VASP, 2 runs (1 atoms): 5 to 12 s each on 16 vCPUs (AMD EPYC).", "PBEsol bands of a bulk crystal, in VASP (1 atoms): 50 s on 16 vCPUs (AMD EPYC).", "RPBE relaxation of a bulk crystal, in VASP, 2 runs (1 atoms): 8 to 11 s each on 16 vCPUs (AMD EPYC).", "RPBE bands of a bulk crystal, in VASP (1 atoms): 76 s on 16 vCPUs (Intel Xeon).", "PBEsol bands with spin–orbit coupling of a bulk crystal, in VASP (1 atoms): 169 s on 16 vCPUs (Intel Xeon).", "PBEsol relaxation of a film, in VASP, 2 runs (21 atoms): 3,337 to 5,232 s each on 16 vCPUs (AMD EPYC, Intel Xeon).", "r²SCAN relaxation of a film, in VASP (21 atoms): 9,232 s on 16 vCPUs (AMD EPYC).", "r²SCAN single point of a film, in VASP, 2 runs (21 atoms): 2,572 to 2,915 s each on 16 vCPUs (AMD EPYC).", "r²SCAN bands of a film, in VASP (21 atoms): 9,274 s on 16 vCPUs (AMD EPYC).", "r²SCAN single point of a bulk crystal, in VASP (1 atoms): 349 s on 16 vCPUs (AMD EPYC).", "PBEsol bands of a film, in VASP (21 atoms): 2,604 s on 16 vCPUs (Intel Xeon).", "PBEsol single point of a bulk crystal, in VASP (1 atoms): 70 s on 16 vCPUs (AMD EPYC).", "RPBE bands of a film, in VASP (21 atoms): 3,815 s on 16 vCPUs (AMD EPYC).", "RPBE single point of a bulk crystal, in VASP (1 atoms): 87 s on 16 vCPUs (AMD EPYC).", "PBEsol bands with spin–orbit coupling of a film, in VASP (21 atoms): 9,431 s on 16 vCPUs (AMD EPYC)."]}